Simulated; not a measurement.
{"series": "Core levels after a step on hydroxylated α-Al₂O₃(0001), with 15.3 bridging OH per nm²: RuL₂ binds at O–H and loses L as HL", "what_changes": "the ligand L", "about": "These values are gathered from the members' own records, and the series may have further members that aren't given here. A pair of members is compared in the methods that have both. The methods disagree on it if two put it in opposite orders, each by more than any stated margin, and it's otherwise too close to tell if one is within that margin. Signs are counted likewise. A percentage is null where the mean size is within the margin. Agreement between methods doesn't show that they're right.", "quantities": [{"quantity": "Ru 3d5/2 binding energy from the clean face's vacuum level, in eV", "methods_and_checks": ["Plane-wave PAW DFT in VASP 6.6.1, as the difference of total energies with and without a core hole, corrected on a surface for the hole's periodic images. Each functional takes the same structure, which r²SCAN+rVV10 in our DFT code relaxed, mostly from a learned potential's proposal. Each element's binding energies are tied to one measured line, so the functionals' agreement on their size shows little, and it's their changes between members that test them. The runs have a frozen core, and on our test molecules r²SCAN's 2p shifts of Al, Si, P and S were on average 6 to 7% larger than all-electron PySCF's, by up to 0.6 eV, and some metals' were off by as large a share or more. A small shift whose initial- and final-state parts nearly cancel can be off by a larger one. A member with unlike atoms of an element gives the sort that its note names. Unless the quantity names an element, that atom can be of another element from one member to the next, as the one that binds comes first. Outside metals each face has its own zero, its vacuum level, so a change of binding energy between faces includes that of their potentials, and spectra wouldn't show it as it stands. Members can differ in their site and coverage, and their own records have the known errors."], "members": [{"member": "Cp", "note": "3d5/2 of Ru in C5H5Ru, bonded to 5 C, and to 3 O of the surface; its sort is unchecked against measurements", "r²SCAN": 284.85, "HSE06": 284.99, "PBEsol": 284.66}, {"member": "EtCp", "note": "3d5/2 of Ru in C7H9Ru, bonded to 5 C, and to 3 O of the surface; its sort is unchecked against measurements", "r²SCAN": 284.34, "HSE06": 284.45, "PBEsol": 284.15}], "agreement": {"margin": 0.1, "all methods": {"on_each_member's_sign": {"agree": 2, "disagree": 0}, "on_each_pair's_order": {"agree": 1, "disagree": 0}}, "HSE06 against r²SCAN": {"on_each_member's_sign": {"agree": 2, "disagree": 0}, "on_each_pair's_order": {"agree": 1, "disagree": 0}, "mean_difference": 0.125, "mean_absolute_difference_as_percent_of_the_mean_size": 0.0, "mean_absolute_difference_in_changes_between_members_as_percent_of_their_mean_size": 5.9}, "PBEsol against r²SCAN": {"on_each_member's_sign": {"agree": 2, "disagree": 0}, "on_each_pair's_order": {"agree": 1, "disagree": 0}, "mean_difference": -0.19, "mean_absolute_difference_as_percent_of_the_mean_size": 0.1, "mean_absolute_difference_in_changes_between_members_as_percent_of_their_mean_size": 0.0}}}, {"quantity": "C 1s binding energy from the clean face's vacuum level, in eV", "methods_and_checks": ["Plane-wave PAW DFT in VASP 6.6.1, as the difference of total energies with and without a core hole, corrected on a surface for the hole's periodic images. Each functional takes the same structure, which r²SCAN+rVV10 in our DFT code relaxed, mostly from a learned potential's proposal. Each element's binding energies are tied to one measured line, so the functionals' agreement on their size shows little, and it's their changes between members that test them. The runs have a frozen core, and on our test molecules r²SCAN's 2p shifts of Al, Si, P and S were on average 6 to 7% larger than all-electron PySCF's, by up to 0.6 eV, and some metals' were off by as large a share or more. A small shift whose initial- and final-state parts nearly cancel can be off by a larger one. A member with unlike atoms of an element gives the sort that its note names. Unless the quantity names an element, that atom can be of another element from one member to the next, as the one that binds comes first. Outside metals each face has its own zero, its vacuum level, so a change of binding energy between faces includes that of their potentials, and spectra wouldn't show it as it stands. Members can differ in their site and coverage, and their own records have the known errors."], "members": [{"member": "Cp", "note": "1s of C in C5H5Ru, bonded to H, 2 C and Ru; its sort is unchecked against measurements", "r²SCAN": 289.07, "HSE06": 289.23, "PBEsol": 289.11}, {"member": "EtCp", "note": "1s of C in C7H9Ru, bonded to H, 2 C and Ru; its sort is unchecked against measurements", "r²SCAN": 288.44, "HSE06": 288.58, "PBEsol": 288.5}], "agreement": {"margin": 0.1, "all methods": {"on_each_member's_sign": {"agree": 2, "disagree": 0}, "on_each_pair's_order": {"agree": 1, "disagree": 0}}, "HSE06 against r²SCAN": {"on_each_member's_sign": {"agree": 2, "disagree": 0}, "on_each_pair's_order": {"agree": 1, "disagree": 0}, "mean_difference": 0.15, "mean_absolute_difference_as_percent_of_the_mean_size": 0.1, "mean_absolute_difference_in_changes_between_members_as_percent_of_their_mean_size": 3.2}, "PBEsol against r²SCAN": {"on_each_member's_sign": {"agree": 2, "disagree": 0}, "on_each_pair's_order": {"agree": 1, "disagree": 0}, "mean_difference": 0.05, "mean_absolute_difference_as_percent_of_the_mean_size": 0.0, "mean_absolute_difference_in_changes_between_members_as_percent_of_their_mean_size": 3.2}}}, {"quantity": "shift from the substrate's own line, of a surface atom that the species has changed, in eV", "methods_and_checks": ["Plane-wave PAW DFT in VASP 6.6.1, as the difference of total energies with and without a core hole, corrected on a surface for the hole's periodic images. Each functional takes the same structure, which r²SCAN+rVV10 in our DFT code relaxed, mostly from a learned potential's proposal. Each element's binding energies are tied to one measured line, so the functionals' agreement on their size shows little, and it's their changes between members that test them. The runs have a frozen core, and on our test molecules r²SCAN's 2p shifts of Al, Si, P and S were on average 6 to 7% larger than all-electron PySCF's, by up to 0.6 eV, and some metals' were off by as large a share or more. A small shift whose initial- and final-state parts nearly cancel can be off by a larger one. A member with unlike atoms of an element gives the sort that its note names. Unless the quantity names an element, that atom can be of another element from one member to the next, as the one that binds comes first. Outside metals each face has its own zero, its vacuum level, so a change of binding energy between faces includes that of their potentials, and spectra wouldn't show it as it stands. Members can differ in their site and coverage, and their own records have the known errors."], "members": [{"member": "Cp", "note": "1s of surface O bonded to 2 Al, and to Ru of the species; its sort is unchecked against measurements", "r²SCAN": -1.13, "HSE06": -1.14, "PBEsol": -0.98}, {"member": "EtCp", "note": "1s of surface O bonded to 2 Al, and to Ru of the species; its sort is unchecked against measurements", "r²SCAN": -1.34, "HSE06": -1.33, "PBEsol": -1.19}], "agreement": {"margin": 0.1, "all methods": {"on_each_member's_sign": {"agree": 2, "disagree": 0}, "on_each_pair's_order": {"agree": 1, "disagree": 0}}, "HSE06 against r²SCAN": {"on_each_member's_sign": {"agree": 2, "disagree": 0}, "on_each_pair's_order": {"agree": 1, "disagree": 0}, "mean_difference": 0.0, "mean_absolute_difference_as_percent_of_the_mean_size": 0.8, "mean_absolute_difference_in_changes_between_members_as_percent_of_their_mean_size": 9.5}, "PBEsol against r²SCAN": {"on_each_member's_sign": {"agree": 2, "disagree": 0}, "on_each_pair's_order": {"agree": 1, "disagree": 0}, "mean_difference": 0.15, "mean_absolute_difference_as_percent_of_the_mean_size": 12.1, "mean_absolute_difference_in_changes_between_members_as_percent_of_their_mean_size": 0.0}}}]}